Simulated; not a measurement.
{"formula": "CaGe2VO6", "space_group": "C2/c", "property": "effective masses", "method": {"name": "r²SCAN+U without spin–orbit coupling or phonons, as the bare bands' conductivity masses, averaged over each edge's carriers at 300 K", "program": "The DFT code and BoltzTraP2 26.3.1"}, "notes": ["A carrier's mass is the harmonic mean over directions.", "The distance to the next band is the least at one k-point, among the states within 0.1 eV of the edge.", "The moments are held in their order, which a real crystal may have lost at 300 K. Another order, even of nearly the same energy, can halve or double a heavy mass.", "Values are capped at 50 mₑ. A heavier mass is only rough, and the interpolation's noise can make it far too light.", "These masses can depend strongly on the U, and with the same U two codes differed by a quarter in one of our tests. Real carriers in such a crystal may hop as small polarons, which are left out.", "Coordinates of k are in the reciprocal axes of the conventional cell.", "The remaining notes are on the crystal's structure and ground state.", "In our tests on oxides, the gap in r²SCAN with a U missed measured ones by 0.5 eV on average, and was about as often too wide as too narrow.", "r²SCAN+U can choose the wrong magnetic order, or give one to a crystal that really has none."], "caution": "Some of these results are doubtful; see the notes after them.", "structure": {"cell": {"a": 10.275, "b": 9.012, "c": 5.418, "beta": 104.23}, "sites": [["Ca", "4e", 0, 0.1965, 0.25], ["Ge", "8f", 0.2126, 0.0991, 0.7729], ["V", "4e", 0, 0.5854, 0.25], ["O", "8f", 0.1137, 0.4057, 0.1389], ["O", "8f", 0.134, 0.2604, 0.6514], ["O", "8f", 0.1415, 0.0333, 0.0239]], "relaxed_in": "r²SCAN+U (U = 1 eV on V)", "starting_structure": "a calculated one from the Materials Project"}, "values": {"electron_mass_mₑ": 0.48, "electron_masses_by_direction_mₑ": {"at 15° from c": 0.43, "along b": 0.48, "at 15° from the normal to the bc plane": 0.52}, "electron_density_of_states_mass_mₑ": 0.47, "effective_density_of_conduction_states_at_300_K_per_cm3": 8.1e+18, "conduction_bottom_at": "Γ", "distance_to_the_next_conduction_band_of_its_spin_eV": 1.58, "hole_mass_mₑ": "over 50", "hole_masses_by_direction_mₑ": {"at 3° from [10−1]": 45, "along b": "over 50", "at 28° from the normal to the ab plane": "over 50"}, "hole_density_of_states_mass_mₑ": 26, "effective_density_of_valence_states_at_300_K_per_cm3": 3.3e+21, "valence_top_at": "zone-boundary point k = (0, 0, 0.5)", "distance_to_the_next_valence_band_of_its_spin_eV": 0.01}, "ground_state": {"method": "r²SCAN+U", "program": "dft", "energy_above_hull_meV_per_atom": 62, "magnetic_order": "antiferromagnetic"}, "notes_on_the_results": {"notes": ["Holes, whose edge lies at the zone-boundary point k = (0, 0, 0.5): 45.2 mₑ at 3° from [10−1], 52 along b and 92 at 28° from the normal to the ab plane, with a harmonic mean of 57. Their density-of-states mass, with all bands and valleys, is 25.9 mₑ. At the edge's own wavevector, the next band of its spin lies 0.22 eV lower. Among the states within 0.1 eV of the edge, that vertical distance falls to about 0.01 eV.", "HSE06 puts the valence top at zone-boundary point k = (1, 0, 0), so the holes' masses may differ from these.", "The gap of these bands, 0.75 eV, is well under HSE06's, 1.58, but HSE06 can overstate the gaps of such compounds, so either may be the nearer.", "The remaining notes are on the crystal's structure and ground state.", "The crystal's relaxation began in space group P2_1/c with 40 atoms in the primitive cell, and ended within 0.03 Å of the higher symmetry of space group C2/c."], "on_the_method": {"known_error": "We have no test on magnets or on bands as narrow as its holes', whose masses depend strongly on the functional and the U, and whose real carriers often hop as small polarons."}}, "run_times": {"this_property": ["r²SCAN+U single point with band energies, 5 runs (20 atoms, 180 k-points, spin-polarised): from 47 s (bands at 66 k-points) to 1.9 min (bands at 320 k-points) on 16 vCPUs, summing to 6.7 min.", "BoltzTraP2, band interpolation and Boltzmann transport (20 atoms, 8 bands, 256 irreducible k-points): 9 s on 4 vCPUs (AMD EPYC).", "Together these used 1.8 vCPU-hours."]}}